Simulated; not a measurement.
{"formula": "Ni3Mn2Nb(PO4)6", "space_group": "P1", "property": "band gap", "method": {"name": "HSE06, without phonons or spin–orbit coupling", "program": "dft", "known_error": "In our tests on 44 magnetic insulators of 3d metals, HSE06 missed the measured gap, mostly an edge of absorption, by 0.7 eV on average, and was usually too wide."}, "notes": ["The least direct gap is taken within one spin.", "HSE06's band edges were sought on its k-mesh, at points where the ground state's bands lie at or near their edges, and where its own levels pointed to a narrower gap. So a place that symmetry doesn't fix is usually taken from those bands, and is only rough.", "HSE06 can hold up moments and open a false gap in a compound that is really a metal, as many with one d electron or a mixed valence are.", "Coordinates of k are in the reciprocal axes of the conventional cell.", "The remaining notes are on the crystal's structure and ground state.", "r²SCAN+U can choose the wrong magnetic order, or give one to a crystal that really has none.", "With a U, an order of the d orbitals can distort a crystal far more than it really does."], "caution": "The crystal's structure or ground state is in some doubt; see the notes after the results.", "values": {"band_gap_eV": 0.7, "gap_type": "between opposite spins", "valence_top_at": "zone-boundary point k = (0.5, 0, −0.5)", "conduction_bottom_at": "zone-boundary point k = (0.5, −0.5, 0.5)", "least_direct_gap_eV": 0.79, "least_direct_gap_at": "near k = (0.34, −0.28, 0.4)", "sizes_of_the_largest_moments_within_atomic_spheres_μB": {"Mn": 3.53, "Ni": 1.72, "O": 0.14}}, "structure": {"cell": {"a": 8.283, "b": 8.288, "c": 8.584, "alpha": 118.1, "beta": 92.6, "gamma": 117.57}, "sites": [["Ni", "1a", 0, 0, 0], ["Ni", "1a", 0.216, 0.5783, 0.799], ["Ni", "1a", 0.4952, 0.0025, 0.4986], ["Mn", "1a", 0.3587, 0.2946, 0.6588], ["Mn", "1a", 0.8505, 0.2733, 0.1352], ["Nb", "1a", 0.7144, 0.5877, 0.3034], ["P", "1a", 0.1184, 0.8194, 0.623], ["P", "1a", 0.2914, 0.5034, 0.1098], ["P", "1a", 0.4111, 0.0736, 0.1851], ["P", "1a", 0.5992, 0.7809, 0.6933], ["P", "1a", 0.8137, 0.4978, 0.8988], ["P", "1a", 0.9017, 0.1007, 0.4042], ["O", "1a", 0.0467, 0.9363, 0.7635], ["O", "1a", 0.091, 0.3172, 0.0804], ["O", "1a", 0.1009, 0.2423, 0.5558], ["O", "1a", 0.181, 0.6954, 0.6596], ["O", "1a", 0.2587, 0.1121, 0.1432], ["O", "1a", 0.2734, 0.9976, 0.596], ["O", "1a", 0.3029, 0.4587, 0.9181], ["O", "1a", 0.3215, 0.7155, 0.257], ["O", "1a", 0.3936, 0.8706, 0.0377], ["O", "1a", 0.4214, 0.121, 0.3842], ["O", "1a", 0.4459, 0.5831, 0.6948], ["O", "1a", 0.4592, 0.4885, 0.1828], ["O", "1a", 0.5244, 0.8832, 0.6337], ["O", "1a", 0.6095, 0.3299, 0.7415], ["O", "1a", 0.6218, 0.2674, 0.2185], ["O", "1a", 0.6815, 0.6758, 0.5407], ["O", "1a", 0.7488, 0.1298, 0.4714], ["O", "1a", 0.753, 0.9575, 0.8873], ["O", "1a", 0.7882, 0.4471, 0.0604], ["O", "1a", 0.8362, 0.8574, 0.3246], ["O", "1a", 0.8561, 0.7226, 0.9802], ["O", "1a", 0.9221, 0.1403, 0.2449], ["O", "1a", 0.9599, 0.6437, 0.4197], ["O", "1a", 0.9634, 0.457, 0.8363]], "relaxed_in": "r²SCAN+U (U = 2.4 eV on Ni and 1.7 eV on Mn)", "starting_structure": "a calculated one from the Materials Project"}, "ground_state": {"method": "r²SCAN+U", "program": "dft", "energy_above_hull_meV_per_atom": 117, "band_gap_eV": 0.11, "magnetic_order": "ferromagnetic"}, "notes_on_the_results": {"notes": ["The valence top is in the minority spin, and the conduction bottom in the other.", "The remaining notes are on the crystal's structure and ground state.", "The crystal's relaxation began in space group R3 with 36 atoms in the primitive cell, and didn't keep that symmetry."]}, "run_times": {"this_property": ["HSE06 single point with band energies, 4 runs (36 atoms, 3×3×3 k-mesh, spin-polarised): from 2.6 min (bands at 10 k-points) to 3.6 min (bands at 15 k-points) on 32 vCPUs (AMD EPYC), summing to 13 min.", "PBEsol+U single point, 2 runs (36 atoms, 8 k-points, spin-polarised): 26 to 30 s each on 4 vCPUs (AMD EPYC).", "PBEsol+U search for the lowest filling of the orbitals (36 atoms, 8 k-points, spin-polarised, light settings): 4.3 min on 4 vCPUs (AMD EPYC).", "Together these used 7.3 vCPU-hours."]}}